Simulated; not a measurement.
{"formula": "Fe2Pd9Sn", "space_group": "P4/mmm", "property": "band gap", "method": {"name": "HSE06, without phonons or spin–orbit coupling", "program": "dft", "known_error": "In our tests HSE06 closed several narrow gaps, of up to 0.3 eV, and an optical one of 0.75 eV. A zero can also be false where the real crystal has a lower symmetry."}, "notes": ["The remaining notes are on the crystal's structure and ground state.", "r²SCAN puts the magnetic metals Cr, Fe and Co too low in energy beside many of their compounds, so one that has been made can seem unstable, most of all where that element is among its competing phases.", "r²SCAN can give a metal moments that are too large, or that the real one lacks, and can choose the wrong order."], "caution": "The crystal's structure or ground state is in some doubt; see the notes after the results.", "structure": {"cell": {"a": 3.922, "c": 11.659}, "sites": [["Fe", "2g", 0, 0, 0.3377], ["Pd", "1c", 0.5, 0.5, 0], ["Pd", "2e", 0, 0.5, 0.5], ["Pd", "2h", 0.5, 0.5, 0.3378], ["Pd", "4i", 0, 0.5, 0.1761], ["Sn", "1a", 0, 0, 0]], "relaxed_in": "r²SCAN", "starting_structure": "a calculated one from the Alexandria database"}, "values": {"band_gap_eV": 0.0}, "ground_state": {"method": "r²SCAN", "program": "dft", "energy_above_hull_meV_per_atom": 17, "band_gap_eV": 0.0, "band_gap_with_spin_orbit_eV": 0.0, "magnetic_order": "ferromagnetic", "kind_of_order_is_decided_in_this_method": false}, "notes_on_the_results": {"notes": ["Neither spin has a gap at the Fermi level in HSE06.", "The remaining notes are on the crystal's structure and ground state.", "The magnetic order is undecided, since the lowest states are too close to rank with confidence."]}, "run_times": {"this_property": ["HSE06 single point with band energies (12 atoms, 147 k-points, bands at 14 k-points, spin-polarised): 1.7 min on 16 vCPUs (AMD EPYC).", "HSE06 single point (12 atoms, 147 k-points, spin-polarised): 42 s on 16 vCPUs (AMD EPYC).", "Together these used 38 vCPU-minutes."]}}